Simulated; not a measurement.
{"formula": "BaCeGeO5", "space_group": "C2/c", "property": "refractive index and optical absorption", "method": {"name": "r²SCAN by independent particles, moved to HSE06's gap, without excitons, local fields, phonons or spin–orbit coupling", "program": "dft", "known_error": "In our tests on 54 crystals with direct gaps over 1.2 eV, it missed the refractive index measured below the gap by 3% on average, while Abbe numbers were about a quarter too high, and absorption near the edge was often only half the measured."}, "notes": ["r²SCAN misplaces the f levels of Ce, so the transitions from or to them are unreliable.", "The onsets share the error of HSE06's gap. In our three tests on gaps that end in an empty f level, HSE06 without spin–orbit coupling lay 0 to 1.1 eV above the measured optical gap.", "The remaining notes are on the crystal's structure and ground state.", "The gap in r²SCAN is typically 20 to 30% too narrow, by our tests."], "caution": "Some of these results are doubtful; see the notes after them.", "structure": {"cell": {"a": 7.278, "b": 9.985, "c": 7.825, "beta": 111.59}, "sites": [["Ba", "4e", 0, 0.338, 0.25], ["Ce", "4a", 0, 0, 0], ["Ge", "4e", 0, 0.6838, 0.25], ["O", "4e", 0, 0.0786, 0.25], ["O", "8f", 0.1001, 0.2135, 0.6214], ["O", "8f", 0.1761, 0.4244, 0.905]], "relaxed_in": "r²SCAN", "starting_structure": "a calculated one from the Alexandria database"}, "values": {"refractive_index_at_long_wavelengths": 1.88, "electronic_permittivity": 3.52, "refractive_index_at_589_nm": 1.92, "refractive_index_at_589_nm_by_polarisation": {"at 11° from a": 1.87, "along b": 1.91, "at 11° from c": 1.97}, "birefringence_at_long_wavelengths": 0.094, "birefringence_at_589_nm": 0.102, "abbe_number": 30, "onset_of_direct_absorption_at_1_per_μm_eV": 4.49, "onset_above_band_gap_eV": 0.29, "onset_of_direct_absorption_at_10_per_μm_eV": 4.73, "direct_absorption_at_589_nm_per_μm": 0, "efficiency_of_an_ideal_solar_cell_0.5_μm_thick_by_direct_absorption_percent": 0.0}, "ground_state": {"method": "r²SCAN", "program": "dft", "energy_above_hull_meV_per_atom": 62, "magnetic_order": "none"}, "notes_on_the_results": {"notes": ["Every transition is moved up by 1.70 eV, which makes the least direct gap 4.20 eV, as in HSE06. That is also its band gap.", "The transition across r²SCAN's least direct gap, at Γ, is forbidden or nearly so: its Kane energy 2|p|²/m is under 0.01 eV. The first transition at that point whose mean Kane energy is 1 eV or more lies 2.91 eV higher.", "The polarisations' onsets lie close together: their spread, from where one reaches 1 per μm to where all do, is 0.06 eV.", "Up to 11 eV, the mean ε₂, smoothed by 0.1 eV, has peaks of 2.6 at 5.1 eV, 1.6 at 7.4 eV and 3.9 at 9.2 eV.", "Spin–orbit coupling, which is left out, narrows the least direct gap by 0.13 eV, and may move the onsets by as much."]}, "run_times": {"this_property": ["HSE06 single point with band energies (16 atoms, 45 k-points, bands at 6 k-points): 3.4 min on 16 vCPUs (Intel Xeon).", "r²SCAN single point with independent-particle optics (16 atoms, 84 k-points, 154 bands, k·p interpolation between the k-points): 2.1 min on 4 vCPUs (Intel Xeon).", "r²SCAN single point with independent-particle optics (16 atoms, 84 k-points, 1 k-point for the optics, 59 empty bands): 48 s on 4 vCPUs (Intel Xeon).", "Together these used 65 vCPU-minutes."]}}